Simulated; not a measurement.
{"material": "amorphous As₁₅S₈₅", "nominal_atomic_percent": {"As": 15.0, "S": 85.0}, "how_its_cells_were_made": "A learned potential (a NEP) cooled 6 melts of about 100 atoms (starting temperature 1200 K) at 0.7 K/ps, under 0.3 GPa, and another, PET-MAD, annealed them. VASP, in r²SCAN+rVV10 without spin, then relaxed each glass's atoms and volume at 0 K. The melts were cooled under a load, which was chosen to bring six trial glasses near their measured densities. So fast a quench leaves more disorder than a real glass has, and the composition may really crystallise or unmix.", "cell": "Number 3 of 6. One cell's values scatter about the glass's.", "atoms_in_the_cell": {"As": 16, "S": 88}, "structure": {"method": "A learned potential's quench, last relaxed in r²SCAN+rVV10 by our DFT code.", "cubic_cell_side_angstrom": 14.144, "positions_angstrom": {"As": [[11.14, 11.51, 13.46], [8.83, 9.07, 7.05], [7.26, 12.93, 13.03], [3.19, 11.25, 9.98], [9.29, 1.99, 5.92], [12.71, 7.25, 4.25], [0.76, 2.03, 2.34], [3.29, 8.15, 11.17], [11.27, 4.1, 4.09], [10.26, 9.59, 3.96], [12.48, 0.05, 4.33], [1.17, 8.76, 8.16], [0.76, 2.79, 9.63], [3.82, 13.73, 1.15], [4.07, 8.98, 2.44], [8.57, 3.86, 2.51]], "S": [[6.85, 12.73, 6.67], [6.5, 12.05, 2.99], [11.48, 13.67, 0.08], [9.5, 5.49, 3.79], [8.74, 4.83, 0.44], [11.65, 7.7, 12.98], [13.77, 5.27, 13.56], [3.9, 7.09, 3.78], [7.06, 6.29, 7.04], [4.26, 0.79, 4.47], [7.06, 6.01, 0.24], [8.43, 12.58, 2.4], [6.36, 4.29, 2.83], [12.39, 2.52, 11.71], [1.42, 5.37, 2.42], [11.25, 7.16, 8.52], [0.68, 9.49, 6.06], [3.72, 12.68, 6.86], [4.98, 1.52, 1.4], [11.04, 3.8, 10.91], [1.08, 5.45, 12.1], [8.46, 13.34, 7.74], [6.5, 3.88, 9.69], [8.35, 1.23, 7.88], [12.48, 8.45, 11.25], [13.27, 7.17, 0.01], [12.45, 5.38, 5.5], [8.08, 13.14, 10.88], [7.95, 8.24, 11.41], [0.75, 2.31, 7.4], [8.81, 0.37, 2.88], [2.94, 5.45, 12.97], [12.65, 6.84, 9.93], [4.9, 6.83, 10.24], [13.25, 10.73, 13.75], [7.24, 7.61, 1.48], [3.47, 5.65, 2.4], [7.61, 10.12, 8.68], [12.21, 0.21, 6.6], [3.46, 7.41, 13.34], [8.35, 9.05, 0.44], [1.09, 10.73, 10.77], [2.08, 9.53, 1.48], [6.04, 3.68, 4.77], [9.02, 10.72, 5.5], [6.1, 1.64, 4.92], [1.86, 5.25, 6.69], [11.65, 11.18, 3.08], [3.3, 0.46, 6.26], [5.38, 12.0, 1.28], [6.17, 1.99, 13.93], [0.06, 10.57, 9.02], [9.24, 2.63, 11.23], [3.51, 5.66, 9.34], [7.85, 0.88, 13.98], [3.85, 10.24, 4.34], [3.65, 13.18, 13.12], [9.53, 6.06, 9.12], [0.18, 12.5, 13.66], [5.46, 2.16, 9.67], [1.06, 10.63, 2.92], [11.49, 2.11, 6.73], [13.32, 13.44, 1.01], [13.18, 1.41, 10.13], [7.34, 7.9, 5.78], [2.34, 1.34, 10.48], [7.18, 9.44, 12.95], [12.27, 4.38, 2.04], [0.71, 7.79, 4.95], [0.53, 0.68, 4.16], [1.03, 3.81, 3.71], [9.4, 0.0, 4.89], [10.04, 13.69, 11.18], [11.29, 12.06, 11.23], [3.89, 2.47, 11.1], [5.31, 12.77, 8.13], [5.36, 13.62, 12.04], [4.26, 10.12, 11.64], [8.84, 5.3, 7.34], [3.28, 9.68, 8.34], [11.61, 8.73, 5.54], [7.68, 3.87, 11.45], [2.6, 11.73, 3.66], [12.71, 2.45, 1.6], [8.92, 9.58, 10.2], [2.49, 3.21, 6.89], [12.83, 11.95, 4.58], [3.5, 6.25, 7.26]]}}, "density": {"method": "The volume that VASP's r²SCAN+rVV10 gave after the learned potential's quench.", "known_error": "It was about 4% under the measured density in 32 chalcogenide glasses and films.", "g_per_cm3": 2.36}, "thermal_conductivity": {"method": "Calculated by the harmonic theory of Allen and Feldman, in r²SCAN+rVV10 without spin, by our plane-wave PAW DFT code. That relaxed the cell's atoms again at its volume, to 0.003 eV/Å, and found its force constants by perturbation theory, at 300 eV and Γ. They were interpolated to 4×4×4 wavevectors, with the long-ranged forces of the Born charges. A mode's diffusivity sums its couplings to the others by the heat flux, and we gave that sum's delta function a Gaussian's standard deviation of 0.59 meV, which is four spacings of the lower half of the modes. The modes have Bose–Einstein statistics, and the structure is frozen at every temperature. Anharmonicity, the long free paths of sound waves, any electrons' heat and a film's interfaces are left out.", "known_error": "It usually reads low, and it failed its check on changes. For about 35 chalcogenide glasses and films at room temperature, it gave a median of about 0.75 of the measured value, and 0.6 to 1.15 for eight in ten. Most bulk selenides read about 0.7, as did Ge₂Sb₂Te₅, the best-measured film, while one laboratory's films and two Te-rich glasses mostly read high. It followed the changes among bulk Ge–Ga–Se glasses, but among like tellurides it did worse than assuming none. Other temperatures are unchecked, and many such glasses soften or crystallise below 600 K.", "cautions": ["Some of these results are doubtful; see the notes after them."], "at_300_k_w_per_m_k": 0.166, "along_x_y_and_z_at_300_k_w_per_m_k": [0.178, 0.178, 0.142], "by_temperature_w_per_m_k": {"100 K": 0.148, "150 K": 0.158, "200 K": 0.162, "250 K": 0.165, "300 K": 0.166, "400 K": 0.167, "500 K": 0.168, "600 K": 0.168}, "notes_on_the_results": {"cautions": ["In this cell, some interpolated modes away from Γ are imaginary, and are left out."]}}, "dielectric_response": {"method": "Perturbation theory in r²SCAN+rVV10 by our DFT code, on one shifted k-point, with the ions' part from the harmonic modes at Γ. One soft mode can dominate that part in a cell.", "known_error": "These weren't checked against measurements, and defect levels in a quenched cell's gap can inflate them. In 99 chalcogenide cells the electronic constant was a median 6% above that of a method in VASP, and the static one 9%.", "electronic_dielectric_constant": 4.95, "static_dielectric_constant": 5.69, "mean_born_charges_e": {"As": 1.49, "S": -0.27}}, "run_times": ["r²SCAN+rVV10 relaxation, perturbation theory with a field and Allen–Feldman sums in our DFT code (104 atoms): 667 s on 16 vCPUs (AMD EPYC)."]}